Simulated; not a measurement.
{"formula": "CsI", "space_group": "Pm-3m", "property": "the electronic and static permittivities, Born charges and optical vibrations at Γ", "method": {"name": "the dielectric response, starting from the crystal as relaxed in r²SCAN+D3", "program": "our DFT code", "run_in": "r²SCAN+D3", "as_run": ["Our DFT code calculated the response to a field and the vibrations at Γ by perturbation theory in r²SCAN+D3, for the relaxed crystal."], "by_quantity": ["birefringence: r²SCAN+D3, of the electrons alone, at long wavelengths; in size", "refractive index: r²SCAN+D3, of the electrons alone, at long wavelengths"], "in_general": "Perturbation theory gives the electronic permittivity and, except in most magnets, the Born charges. Where it can't take the ground state's functional, another stands in. Harmonic vibrations give the ions' part. Against measurements, r²SCAN's electronic permittivity was typically 5% off (HSE06's 2%), at worst 31% high or 66% low, and the top frequency 3%. Across 120 crystals, r²SCAN's static permittivity was typically 4% off below 20, and 21% above. Our DFT code gives the electrons' response and force constants. A repeat uses VASP. Our own scripts take slopes where runs give only forces or Berry phases, impose symmetry and sum rules, find the modes, and apply Gonze and Lee's formulas."}, "notes": ["Our DFT code calculated the response to a field and the vibrations at Γ by perturbation theory in r²SCAN+D3, for the relaxed crystal."], "structure": {"cell": {"a": 4.564}, "sites": [["Cs", "1a", 0, 0, 0], ["I", "1b", 0.5, 0.5, 0.5]], "relaxed_in": "r²SCAN+D3", "starting_structure": "a measured one from the Crystallography Open Database"}, "values": {"electronic_permittivity": 3.16, "static_permittivity": 6.6, "refractive_index": 1.778, "birefringence": 0, "lowest_optical_vibration_at_Γ_in_cm⁻¹": 62, "highest_vibration_at_Γ_without_the_longitudinal_shift_in_cm⁻¹": 62, "highest_vibration_at_Γ_with_the_longitudinal_shift_in_cm⁻¹": 90}, "notes_on_the_results": {"notes": ["Electronic permittivity ε∞, with the ions held: 3.16. Well below the gap and above the vibrations, the mean gives a refractive index of 1.778.", "Born charges in e, as means over directions: Cs +1.29, I −1.29.", "Static permittivity, with the ions free and the cell held: 6.61. The ions' part comes from the vibration at 62 cm⁻¹, whose kinetic energy is 51% I and 49% Cs.", "Optical vibrations at Γ, without the longitudinal shift, in cm⁻¹: 62* (×3). Those marked * are infrared-active. With the field that a long polar wave brings, the highest frequency in any direction is 90 cm⁻¹."]}, "run_times": {"this_calculation": ["Our DFT code, r²SCAN+D3 DFPT Γ-point phonons, permittivity and Born charges with their ground state (2 atoms, 5×5×5 k-mesh, 6×6×6 k-mesh for the field's response in a reduced basis): 18 s on 4 vCPUs (Intel Xeon)."]}}